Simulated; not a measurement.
{"formula": "NaCa2Cl5", "space_group": "Cmcm", "property": "band gap", "method": {"name": "HSE06, without phonons or spin–orbit coupling, but for the values that name the coupling", "program": "dft"}, "structure": {"cell": {"a": 5.367, "b": 13.18, "c": 13.382}, "sites": [["Na", "4c", 0, 0.2076, 0.25], ["Ca", "8f", 0, 0.1403, 0.5612], ["Cl", "4c", 0, 0.7739, 0.25], ["Cl", "8f", 0, 0.052, 0.1192], ["Cl", "8f", 0, 0.318, 0.0589]], "relaxed_in": "r²SCAN+rVV10", "starting_structure": "a calculated one from the Alexandria database"}, "values": {"band_gap_eV": 6.63, "gap_type": "direct", "valence_top_at": "Γ", "conduction_bottom_at": "Γ", "least_direct_gap_eV": 6.63, "band_gap_with_spin_orbit_eV": 6.62}, "ground_state": {"method": "r²SCAN+rVV10", "program": "dft", "energy_above_hull_meV_per_atom": 51, "band_gap_eV": 5.89, "magnetic_order": "none"}, "notes_on_the_results": {"notes": ["The gap with spin–orbit coupling is HSE06's, less the 0.01 eV that the coupling takes from the gap in r²SCAN on this structure."], "on_the_method": {"known_error": "In our tests on 19 halides to which it gave over 6 eV, HSE06 was 2 eV narrower than the measured gap on average."}}, "run_times": {"this_property": ["HSE06 single point with band energies (16 atoms, 12 k-points, bands at 3 k-points): 22 s on 16 vCPUs (AMD EPYC).", "r²SCAN single point, 2 runs (16 atoms): 12 s (24 k-points) and 23 s (80 k-points) on 4 vCPUs (Intel Xeon).", "r²SCAN single point with band energies, 2 runs (16 atoms, 24 k-points): 10 s (bands at 5 k-points) and 20 s (bands at 54 k-points) on 4 vCPUs.", "r²SCAN+SOC single point with band energies (16 atoms, 24 k-points, with a search for the band edges over many further k-points): 15 s on 16 vCPUs (Intel Xeon).", "Together these used 14 vCPU-minutes.", "Of these, the runs added for a study of the band edges with spin–orbit coupling (methods run: r²SCAN, r²SCAN+SOC) used 8.3 vCPU-minutes.", "A calculation may also rest on runs that weren't added for it."]}}